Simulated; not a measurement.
{"formula": "WMoSe2S2", "space_group": "P-6m2", "property": "point defect", "of": {"defect": "Nb on W's site"}, "method": {"name": "DD-RSH-CAM supercell at one k-point, with the atoms held where r²SCAN+rVV10 left them after a search in PBEsol, and corrected for its size", "program": "VASP 6.6.1, with our DFT code for the band gap and the permittivities, and pydefect 0.10.1 for the correction", "known_error": "Four deep acceptors' levels were 0.4 to 1.2 eV deeper than measured."}, "notes": ["Charges from +1 to −1 were calculated, in a supercell of 54 atoms whose images lie 9.7 Å apart. There, at one mean-value k-point, away from Γ, VASP relaxed ten defect structures with PBEsol, and then, with r²SCAN+rVV10, the best at each charge that the defect held. A relaxation stops, often at its first step in the second functional, once it is predicted to gain under 4 meV more in the first or 8 meV in the second, and that gain is counted. One that runs out of steps may have up to 50 meV left. The size correction (after Kumagai and Oba) uses a static permittivity of 6.1 to 14.9 by axis.", "Where Nb has a partly filled d or f shell, its levels are less sure, since its structures and spins come from semilocal functionals, and a hybrid too can misplace such a shell.", "Each charge's spin was chosen at a k-point that splits degenerate levels, and in PBEsol unless another came close there, so a higher one may be the true one. Only the nearest neighbours are listed, so longer bonds may be left out.", "A shallow level's depth isn't the hybrid's own, since the model takes its mass and permittivity from the study in r²SCAN."], "caution": "Some of these results are doubtful; see the notes after them.", "structure": {"cell": {"a": 3.232, "c": 12.814}, "sites": [["W", "1a", 0, 0, 0], ["Mo", "1d", "1/3", "2/3", 0.5], ["Se", "2g", 0, 0, 0.3687], ["S", "2h", "1/3", "2/3", 0.1204]], "relaxed_in": "r²SCAN+rVV10", "starting_structure": "a calculated one from the Alexandria database"}, "values": {"host_band_gap_eV": 1.31, "stable_charges": [0, -1], "transition_levels": [{"charges": "0/-1", "above_valence_band_eV": 0.09, "below_conduction_band_eV": 1.22, "kind": "shallow acceptor"}]}, "ground_state": {"method": "r²SCAN+rVV10", "program": "our DFT code", "energy_above_hull_meV_per_atom": 13, "magnetic_order": "none"}, "notes_on_the_results": {"notes": ["VASP then ran DD-RSH-CAM on two of the defect's structures and on the perfect cell, with the atoms held. Those are the states that were stable in r²SCAN or might become so, with any other spin that lay lowest in PBEsol but that neither of the two could hold, and the hybrid hasn't tested any other charge. The valence-band top is the perfect cell's highest level, moved by r²SCAN's step from its k-point to the true top, and the gap of 1.3 eV is DD-RSH-CAM's by our DFT code. These values leave out spin–orbit coupling, which narrows the ground state's gap by 0.04 eV. DD-RSH-CAM's share of exact exchange falls from 100% at short range to 8% at long range, which is the inverse of the crystal's electronic permittivity, and is half way between at 0.4 Å. Where a band edge is made of d levels whose shell isn't full, DD-RSH-CAM's gap can be far too wide: by 1 to 3 eV in the monoxides from MnO to NiO (Liu et al., 2020, J. Phys.: Condens. Matter 32, 015502). In our tests it is 0.7 eV too wide in TiO₂, whose shell is empty, and in LiCoO₂, whose cobalt has no moment, it is 6.5 eV where HSE06 gives 4.2.", "As the Fermi level rises through the gap, the defect's charge goes from 0 to −1. (0/−1) is shallow: no deeper state of its hole was found, and a hydrogen-like model with a calculated band mass of 0.78 free-electron masses binds it by roughly 0.086 eV. No positive state was found to be stable in the gap.", "Counting from the valence-band top, the study from r²SCAN+rVV10's energies, in HSE06's gap of 1.3 eV, has (0/−1) shallow, about 0.086 eV from the valence-band top by a hydrogen-like model.", "At a charge of −1, it has 6 S at 2.47 Å, where W had 6 S at 2.42 Å.", "In DD-RSH-CAM some of the charge is in a band at a charge of 0, so that state is left out.", "These further numbers aren't settled. A state at a charge of 0 isn't counted, since some of the charge is in a band. If it is counted, then by DD-RSH-CAM's own states, at 0 and −1, (0/−1) lies 0.30 eV above the valence-band top. The energy of so spread a hole depends on the cell. At its one k-point, the perfect crystal's highest filled level lies 0.29 eV below the valence-band top, and the hole gains up to 0.16 eV by exchange with itself.", "The remaining notes are on the crystal's structure and ground state.", "At its size, the gap in r²SCAN+rVV10 is typically 20 to 40% too narrow, by our tests, and can be under half the real one."]}, "run_times": {"this_property": ["Our DFT code, r²SCAN DFPT permittivity and Born charges with their ground state (6 atoms, 300 k-points, further k-points of its own for the field's response): 25 s on 16 vCPUs (Intel Xeon).", "Our DFT code, RPA@r²SCAN dielectric matrix at one q-point with its ground state (6 atoms, 9 k-points, 1,041 empty bands, 150 eV screening cutoff): 23 s on 16 vCPUs (Intel Xeon).", "Our DFT code, DD-RSH-CAM single point, 2 runs (6 atoms, 243 k-points): 37 to 69 s each on 16 vCPUs (Intel Xeon).", "Our DFT code, DD-RSH-CAM's screened stand-in single point with band energies (6 atoms, 243 k-points, bands at 2 k-points): 50 s on 16 vCPUs (AMD EPYC).", "Our DFT code, r²SCAN single point, 2 runs (6 atoms): 3 s (98 k-points) and 6 s (432 k-points) on 4 vCPUs (AMD EPYC).", "Our DFT code, r²SCAN single point with band energies, 3 runs (6 atoms): from 6 s (300 k-points, bands at 12 k-points) to 20 s (300 k-points, bands at 124 k-points) on 4 vCPUs, summing to 35 s.", "Our DFT code, HSE06 single point with band energies (6 atoms, 243 k-points, bands at 2 k-points): 54 s on 16 vCPUs (Intel Xeon).", "Our DFT code, HSE06 single point (6 atoms, 243 k-points): 59 s on 16 vCPUs (AMD EPYC).", "Our DFT code, r²SCAN DFPT Γ-point phonons, permittivity and Born charges with their ground state (6 atoms, 300 k-points, further k-points of its own for the field's response): 19 s on 16 vCPUs (AMD EPYC).", "pydefect, finite-size charge corrections, 10 runs: 2 to 3 s each on 4 vCPUs, summing to 27 s.", "Its runs, timed or not, include those on the perfect crystal, and the semilocal search for the defect's structures."]}}